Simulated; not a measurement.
{"property": "binding energies and charge levels of a defect pair", "host": "zinc-blende InP", "formula": "InP", "space_group": "F-43m", "defect": "Cd on a site of In next to Mg on a site of In", "symbol": "Cd_In–Mg_In", "method": "The defects' values and the gaps are calculated by DFT, and not measured. The main ones are the hybrid HSE06's, with r²SCAN's beside them where those were obtained. The program is the DFT code, a plane-wave PAW code, at 420 eV, with one mean-value k-point in each supercell. In every functional the cell is held at r²SCAN's lattice, and the host's sites and the distances between them are r²SCAN's. At each charge r²SCAN relaxed many starts in the small cell (sites, bonds made or broken, spins and random moves), and the best of those in the main cell. HSE06 then relaxed the best few at the charges that might be stable, with further starts where a carrier might settle on one atom. In the main cell the lowest states' energies add r²SCAN's change from that k-point to a 2×2×2 mesh. Charged cells have Kumagai and Oba's correction (Phys. Rev. B 89, 195205), by our own code, with the static permittivity. Band edges are the perfect crystal's in the same functional, a hybrid's from a coarse mesh plus r²SCAN's change to a fine one, and they aren't shifted to the measured gap. As a check of the size, r²SCAN's lowest structures were relaxed again in the large cell. There is no spin–orbit coupling, dispersion term or vibrational energy. Each run's spin is collinear and fixed. Open shells with no net spin were tried only on dangling bonds in a covalent crystal, or where some moments had turned over by themselves. Holes on separate anions were mostly tried only with parallel spins, so their net spin is undecided.", "known_error": "Against 60 measured levels of pairs, most of them in Si and none a deep one in an oxide, this method's HSE06 missed by 0.09 eV on average and by at most 0.42, so close levels or spins may be in the wrong order, and 14 of the 60 came out metastable or at or beyond a band's edge. Against 18 measured binding energies HSE06 missed by 0.21 eV on average and by at most 0.74, nearly always binding too strongly. Other functionals' values weren't checked against measurements. Levels in wide-gap oxides and nitrides are probably less sure, since they move with the share of exact exchange. The large cell moved about 95% of r²SCAN's levels and bindings by 0.09 eV or less, though it tends to move a layered host's further. Searching 61 defects again, with three times the random moves, found a lower state in HSE06 for 5 of them, by 0.2 to 0.5 eV, and at 7 of 183 stable charges.", "definitions": "The two parts are nearest neighbours of their kinds of site, and an interstitial lies beside its partner or on an atom beside it. A binding energy is the separate parts' energy less the pair's, so it's positive where they attract. At a fixed charge the parts share it in the cheapest way that their counted states allow, which may leave a hole (h⁺) or an electron (e⁻) to the crystal. At a given Fermi level each has its own stable charge, and electrons come and go at that level. A neutral defect is the lowest of its neutral state and its charged ones with their carriers given to the crystal, at the band's edge or self-trapped. Each charge has the lowest sites, shape and spin that were found for it, so a level may join states on unlike sites. Levels are thermodynamic. Stable charges, structures and unlabelled values are HSE06's. A level at or just beyond an edge is of a localised state, and may lie inside the real gap, above all where HSE06's is too narrow. Another functional's values are for the same charges, from its own valence band, and may lie outside its own gap. They're left out where no such state was obtained in it, or its lowest isn't counted. A state isn't counted if a carrier has over 30% of its weight spread on the far half of the atoms, so shallow, hydrogen-like levels are missing, and such a donor or acceptor shows as charged across the gap. Nor is one in which the host breaks down at an extreme charge, by joining its anions with more holes than the parts bring or by further atoms leaving their sites, though most that have a milder charge's shape do count, as do most pairs with v_O at +2. Such states weren't searched in full. A state's energy is its cell's less the perfect cell's, with its electrons exchanged at the valence band's top and no reservoir for its atoms. Its nearest atoms are in Å from its middle. An atom's moment is the spin in its share of the cell, which can be a neighbour's dangling bond's. A small v is a vacancy.", "notes_with_values_in_HSE06_unless_they_name_another_method": ["Some of these results are doubtful; see the notes after them."], "band_gap_eV": {"HSE06": 1.35, "r2SCAN": 1.03}, "binding_energies": {"at_fixed_charge": [{"reaction": "Cd_In(-1) + Mg_In(-1) + 2 h⁺ → Cd_In–Mg_In(0)", "binding_eV": {"HSE06": 0.08}}, {"reaction": "Cd_In(-1) + Mg_In(-1) + h⁺ → Cd_In–Mg_In(-1)", "binding_eV": {"HSE06": -0.03}}, {"reaction": "Cd_In(-1) + Mg_In(-1) → Cd_In–Mg_In(-2)", "binding_eV": {"HSE06": -0.3, "r2SCAN": -0.29, "r2SCAN_in_the_large_cell": -0.29}}], "by_fermi_level_in_HSE06": [{"fermi_level": "the valence band's top", "reaction": "Cd_In(-1) + Mg_In(-1) → Cd_In–Mg_In(0) + 2 e⁻", "binding_eV": {"HSE06": 0.08}}, {"fermi_level": "mid-gap", "reaction": "Cd_In(-1) + Mg_In(-1) → Cd_In–Mg_In(-2)", "binding_eV": {"HSE06": -0.3}}, {"fermi_level": "the conduction band's bottom", "reaction": "Cd_In(-1) + Mg_In(-1) → Cd_In–Mg_In(-2)", "binding_eV": {"HSE06": -0.3}}], "between_neutral_defects_in_HSE06": {"binding_eV": {"HSE06": 0.08}, "with_their_carriers_in_the_crystal": ["Cd_In(-1)", "Mg_In(-1)"]}, "further_apart_in_r2SCAN": {"charge": -2, "about": "Some pairings beyond nearest neighbours, on the nearest pair's kinds of site, each relaxed once at its spin, with no search. A negative energy means that it's bound more strongly.", "pairings": [{"sites_apart_Å": 5.91, "energy_above_the_nearest_pair_eV": {"r2SCAN": -0.1}}]}}, "stable_charges_in_HSE06": [0, -1, -2], "charge_transition_levels": [{"transition": "(0/-1)", "above_valence_band_eV": {"HSE06": 0.11}, "below_conduction_band_in_HSE06_eV": 1.24}, {"transition": "(-1/-2)", "above_valence_band_eV": {"HSE06": 0.27}, "below_conduction_band_in_HSE06_eV": 1.08}], "parts_alone": {"Cd_In": {"stable_charges_in_HSE06": [-1], "charge_transition_levels": []}, "Mg_In": {"stable_charges_in_HSE06": [-1], "charge_transition_levels": []}}, "states": [{"method": "HSE06, with r²SCAN's change to the finer mesh in its energy", "charge": 1, "stable_for_fermi_levels_eV": null, "net_spin_μB": 1, "structure": "One P lies between the sites, with 1 P at 2.15 Å, 2 In at 2.59 to 2.62 Å and 1 Cd at 2.65 Å. One P lies between the sites, with 1 P at 2.15 Å, 1 In at 2.60 Å, 1 Mg at 2.62 Å and 1 Cd at 2.71 Å. One Cd lies 0.49 Å from a 4-fold site of In, with 4 P at 2.46 to 2.71 Å. One Mg lies on a 4-fold site of In, with 4 P at 2.50 to 2.62 Å. A 4-fold site of P is empty, 1.04 Å from the P, 3.13 Å from the P and 2.80 Å from the Cd. A 4-fold site of P is empty, 3.28 Å from the P, 1.22 Å from the P and 2.92 Å from the Cd. The two empty sites are 4.18 Å apart. Its largest moments, in μB, are 0.42 on P and 0.23 on P.", "energy_eV": {"HSE06": 1023.675}, "of_which_Kumagai_Oba_correction_eV": 0.054}, {"method": "HSE06, with r²SCAN's change to the finer mesh in its energy", "charge": 0, "stable_for_fermi_levels_eV": [0.0, 0.11], "net_spin_μB": 0, "structure": "One P lies between the sites, with 1 P at 2.28 Å, 1 Mg at 2.50 Å and 2 In at 2.58 Å. One Cd lies 0.38 Å from a 4-fold site of In, with 3 P at 2.50 to 2.52 Å. One Mg lies 0.47 Å from a 4-fold site of In, with 4 P at 2.45 to 2.55 Å. A 4-fold site of P is empty, 1.03 Å from the P, 2.93 Å from the Cd and 2.83 Å from the Mg. Of the host's other atoms, these have drawn apart: In–P from 2.56 to 3.85 Å.", "energy_eV": {"HSE06": 1023.255}, "of_which_Kumagai_Oba_correction_eV": 0, "nearest_atoms": ["P 0.58 -1.15 -0.58", "Cd -1.79 0.90 1.79", "Mg 1.34 1.10 -1.33", "P 2.19 -1.14 -2.19", "P 2.90 2.22 0.19", "P -0.19 2.22 -2.89", "P -3.08 2.14 0.04", "P -0.05 2.14 3.08", "P -3.06 -0.87 3.06", "In 1.47 -2.40 1.50", "In -1.50 -2.40 -1.47"], "next_state_found": {"method": "HSE06, with r²SCAN's change to the finer mesh in its energy", "higher_by_eV": {"HSE06": 0.21}, "net_spin_μB": 0, "structure": "One P lies between the sites, with 1 P at 2.29 Å, 2 In at 2.58 Å and 1 Cd at 2.62 Å. One Mg lies on a 4-fold site of In, with 3 P at 2.48 to 2.51 Å. One Cd lies 0.56 Å from a 4-fold site of In, with 4 P at 2.47 to 2.62 Å. A 4-fold site of P is empty, 1.01 Å from the P, 6.59 Å from the Mg and 2.93 Å from the Cd."}}, {"method": "HSE06, with r²SCAN's change to the finer mesh in its energy", "charge": -1, "stable_for_fermi_levels_eV": [0.11, 0.27], "net_spin_μB": 1, "structure": "One Cd lies on a 4-fold site of In, with 4 P at 2.55 to 2.59 Å. One Mg lies on a 4-fold site of In, with 4 P at 2.52 to 2.56 Å. Those two atoms are 4.12 Å apart. Its largest moments, in μB, are 0.24 on P and 0.10 on P.", "energy_eV": {"HSE06": 1023.368}, "of_which_Kumagai_Oba_correction_eV": 0.128, "nearest_atoms": ["Cd -1.46 0.00 1.46", "Mg 1.46 0.00 -1.46", "P 0.00 1.44 -2.94", "P 2.93 1.44 0.00", "P -2.95 1.46 -0.02", "P 0.02 1.46 2.95", "P 2.92 -1.50 -2.92", "P 0.01 -1.54 -0.02", "P -2.94 -1.53 2.93"]}, {"method": "HSE06, with r²SCAN's change to the finer mesh in its energy", "charge": -2, "stable_for_fermi_levels_eV": [0.27, 1.35], "net_spin_μB": 0, "structure": "One Cd lies on a 4-fold site of In, with 4 P at 2.54 to 2.58 Å. One Mg lies on a 4-fold site of In, with 4 P at 2.50 to 2.54 Å. Those two atoms are 4.12 Å apart.", "energy_eV": {"HSE06": 1023.637}, "of_which_Kumagai_Oba_correction_eV": 0.399, "nearest_atoms": ["Cd -0.01 -1.46 1.46", "Mg 0.01 1.46 -1.46", "P -1.44 0.02 -0.02", "P -1.43 2.93 -2.93", "P 1.49 0.00 -2.92", "P 1.49 2.92 0.00", "P -1.45 -2.97 2.97", "P 1.51 -2.95 0.00", "P 1.51 0.00 2.95"]}], "search": {"charges_tried": [-4, -3, -2, -1, 0, 1, 2, 3, 4], "r2SCAN_relaxations_in_the_small_cell": 382, "r2SCAN_relaxations_in_the_main_cell": 30, "HSE06_relaxations": 9}, "host_crystal": {"lattice": "relaxed in r²SCAN", "primitive_cell_Å": ["2.9536 -2.9536 0.0000", "-2.9536 0.0000 -2.9536", "2.9536 2.9536 0.0000"], "atoms_Å": ["In 0.0000 0.0000 0.0000", "P 1.4768 -1.4768 -1.4768"], "static_permittivity_in_r2SCAN_xx_yy_zz": [12.7, 12.7, 12.7], "supercells": {"small": {"atoms": 64, "nearest_image_Å": 11.8}, "main": {"atoms": 216, "nearest_image_Å": 17.7, "matrix": [[-3, -6, -3], [-3, 0, 3], [-3, 0, -3]], "k_point": [0.23, -0.23, -0.25]}, "large": {"atoms": 512, "nearest_image_Å": 23.6}}}, "notes_on_the_results": {"notes_with_values_in_HSE06_unless_they_name_another_method": ["Cd_In–Mg_In(0) has more of the host's atoms off their sites than at -2, so its further carriers may be held by the rearranged host as much as by the defect."]}, "run_times": ["search of many r²SCAN relaxations, four at a time, in the small cell, 13 runs (64 atoms): 493 to 2,867 s each on 16 vCPUs (AMD EPYC).", "r²SCAN relaxation, in the main cell, 32 runs: 4 to 15 s each on one H100.", "HSE06 band edges, in the primitive cell (2 atoms): 10 s on 32 vCPUs (AMD EPYC).", "r²SCAN band edges, in the primitive cell, 2 runs (2 atoms): 5 to 24 s each on 32 vCPUs (AMD EPYC).", "HSE06 relaxation, in the main cell, 10 runs: 12 to 40 s each on one H100.", "r²SCAN single point, in the main cell on 2×2×2 k-points, 16 runs: 8 to 16 s each on one H100.", "r²SCAN single point, in the main cell, 6 runs: 4 to 7 s each on one H100.", "r²SCAN relaxation, in the large cell, 4 runs: 12 to 33 s each on one H100."]}